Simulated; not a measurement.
{"formula": "MgIn2GeN4", "space_group": "I-42m", "property": "large polarons", "method": {"name": "r²SCAN, by Fröhlich's model and Feynman's solution of it, from the band masses, the Born charges and the vibrations at Γ", "program": "dft", "known_error": "In our tests on six simple semiconductors and halides, the electrons' coupling lay within 20% of the value that follows from measurements in five (listed by Devreese, arXiv:cond-mat/0004497) and was half of it in CuCl (whose measured phonon we took from memory), and holes, edges of d or f bands and compounds of Pb, Bi or Po weren't tested."}, "notes": ["Spin–orbit coupling is left out. Where an edge is made of the levels of In, other than s levels, it can change that carrier's mass severalfold, and the other values change with the mass.", "Masses are in electron masses, at the polar phonons' energy from each band edge, and α is the Fröhlich coupling. The model leaves out short-range forces, which can trap a carrier whatever its α.", "The remaining notes are on the crystal's structure and ground state.", "The gap in r²SCAN is typically 20 to 30% too narrow, by our tests."], "caution": "Some of these results are doubtful; see the notes after them.", "structure": {"cell": {"a": 4.838, "c": 9.295}, "sites": [["Mg", "2a", 0, 0, 0], ["In", "4d", 0, 0.5, 0.25], ["Ge", "2b", 0, 0, 0.5], ["N", "8i", 0.2295, 0.2295, 0.3891]], "relaxed_in": "r²SCAN", "starting_structure": "a calculated one from the Alexandria database"}, "values": {"electron_frohlich_coupling": 0.361, "electron_polaron_binding_meV": 29, "electron_polaron_mass_m_e": 0.16, "hole_frohlich_coupling": 0.9, "hole_polaron_binding_meV": 72, "hole_polaron_mass_m_e": 1.5, "mean_longitudinal_polar_phonon_meV": 79}, "ground_state": {"method": "r²SCAN", "program": "dft", "energy_above_hull_meV_per_atom": 40, "magnetic_order": "none"}, "notes_on_the_results": {"notes": ["ε∞ is 6.08 and ε₀ is 10.7, and 1/ε∞ − 1/ε₀, as a mean over directions, is 0.0711. The longitudinal polar modes that screen most lie between 70 and 89 meV.", "Electrons, at Γ: the conductivity mass is 0.15, and α uses ⟨√m⟩² = 0.15. Summed over the polar modes, α is 0.36, and with a mean phonon of 79 meV the length √(ħ/2mω) is 18.1 Å. The polaron is bound by 28.6 meV, and its mass is 0.16.", "Holes, at Γ: the conductivity mass is 1.3, and α uses ⟨√m⟩² = 0.91, over 2 bands. Summed over the polar modes, α is 0.90, and with a mean phonon of 79 meV the length √(ħ/2mω) is 7.3 Å. The polaron is bound by 71.9 meV, and its mass is 1.5. With the band's anisotropy, the coupling adds to the polaron's mass, to first order, as α = 1.04 would in a round band. By direction and band, the masses run from about 0.14 to 4.5 or more, so one mass stands for them only roughly.", "Each band within 0.12 eV of an edge is calculated out to 0.4 Å⁻¹ from it, and interpolated smoothly between the calculated directions. The conductivity mass is from the carriers' mean squared speed in those bands, by Boltzmann's weights. Their kT is set to two fifths of the phonons' energy, so that a parabolic band's current would be carried at that energy.", "For the coupling and the range of masses, a band is taken as a parabola in each direction, which understates α and the polaron's mass where it flattens further out. Where it doesn't reach the phonons' energy, the parabola is fitted where it comes nearest to that, and is rough. In the coupling, a split-off band counts by its Boltzmann factor at 300 K, or is left out if it's over 0.04 eV away and flat in some direction. A polaron's mass is the conductivity mass times the factor that Feynman's whole solution gives for the ellipsoid that best fits its band.", "With so narrow a calculated gap, ε∞ and a light band's mass can be far off, and the polarons' values with them."]}, "run_times": {"this_property": ["r²SCAN DFPT Γ-point phonons, permittivity and Born charges with their ground state (8 atoms, 200 k-points, further k-points of its own for the field's response): 60 s on 16 vCPUs (AMD EPYC).", "r²SCAN single point with band energies (8 atoms, 75 k-points, bands at 49 k-points): 11 s on 4 vCPUs (AMD EPYC).", "Together these used 17 vCPU-minutes."]}}